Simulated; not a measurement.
{"formula": "BaCa2ZnSe4", "space_group": "Cmcm", "property": "large polarons", "method": {"name": "r²SCAN+rVV10, by Fröhlich's model and Feynman's solution of it, from the band masses, the Born charges and the vibrations at Γ, with the response to a field in r²SCAN", "program": "dft", "known_error": "In our tests on six simple semiconductors and halides, the electrons' coupling lay within 20% of the value that follows from measurements in five (listed by Devreese, arXiv:cond-mat/0004497) and was half of it in CuCl (whose measured phonon we took from memory), and holes, edges of d or f bands and compounds of Pb, Bi or Po weren't tested."}, "notes": ["Spin–orbit coupling is left out. Where an edge is made of the levels of Se, other than s levels, it can change that carrier's mass severalfold, and the other values change with the mass.", "Masses are in electron masses, at the polar phonons' energy from each band edge, and α is the Fröhlich coupling. The model leaves out short-range forces, which can trap a carrier whatever its α.", "Here k is in the reciprocal vectors of the cell that is given.", "The remaining notes are on the crystal's structure and ground state.", "The gap in r²SCAN+rVV10 is typically 20 to 30% too narrow, by our tests."], "caution": "Some of these results are doubtful; see the notes after them.", "values": {"electron_frohlich_coupling": null, "electron_polaron_binding_meV": null, "electron_polaron_mass_m_e": null, "hole_frohlich_coupling": null, "hole_polaron_binding_meV": null, "hole_polaron_mass_m_e": null, "mean_longitudinal_polar_phonon_meV": null}, "structure": {"cell": {"a": 4.196, "b": 14.193, "c": 14.485}, "sites": [["Ba", "4c", 0, 0.1139, 0.25], ["Ca", "8f", 0, 0.3706, 0.0529], ["Zn", "4c", 0, 0.8395, 0.25], ["Se", "4a", 0, 0, 0], ["Se", "4c", 0, 0.4365, 0.25], ["Se", "8f", 0, 0.265, 0.6184]], "relaxed_in": "r²SCAN+rVV10", "starting_structure": "a calculated one from the Alexandria database"}, "ground_state": {"method": "r²SCAN+rVV10", "program": "dft", "energy_above_hull_meV_per_atom": 35, "magnetic_order": "none"}, "notes_on_the_results": {"notes": ["A vibration at Γ is imaginary, at 28i cm⁻¹, so the crystal would distort. That vibration's kinetic energy is 62% Se and 31% Ba.", "ε∞ is 5.40. What follows is for the undistorted crystal, and leaves out any vibration that stays imaginary with the long wave's own field. By the others, 1/ε∞ − 1/ε₀, as a mean over directions, is 0.0980. The longitudinal polar modes that screen most lie between 14 and 33 meV. Of all this, only ε∞ counts as a value.", "Electrons, at the zone-boundary point k = (0, 1, 0): the conductivity mass is 0.40, and α uses ⟨√m⟩² = 0.44. Summed over the polar modes, α is 1.55, and with a mean phonon of 25 meV the length √(ħ/2mω) is 18.4 Å. The polaron is bound by 40.1 meV, and its mass is 0.55. With the band's anisotropy, the coupling is taken to add to the polaron's mass as α = 1.74 would in a round band. By direction and band, the masses run from about 0.21 to 0.86 or more, so one mass stands for them only roughly. None of these numbers for the electrons counts as a value, since the crystal would distort.", "Holes, at Γ: the conductivity mass is 0.57, and α uses ⟨√m⟩² = 0.73. Summed over the polar modes, α is 1.95, and with a mean phonon of 26 meV the length √(ħ/2mω) is 14.3 Å. The polaron is bound by 51.6 meV, and its mass is 1.0. With the band's anisotropy, the coupling is taken to add to the polaron's mass as α = 2.75 would in a round band. By direction and band, the masses run from about 0.22 to 1.7 or more, so one mass stands for them only roughly. None of these numbers for the holes counts as a value, since the crystal would distort."]}, "run_times": {"this_property": ["r²SCAN+rVV10 finite-difference Γ-point phonons with their ground state (16 atoms, 48 k-points): 88 s on 16 vCPUs (AMD EPYC).", "r²SCAN DFPT permittivity and Born charges with their ground state (16 atoms, 48 k-points, further k-points of its own for the field's response): 45 s on 16 vCPUs (Intel Xeon).", "r²SCAN+rVV10 single point with band energies, 2 runs (16 atoms, 24 k-points, bands at 56 k-points): 11 to 17 s each on 16 vCPUs (AMD EPYC).", "Together these used 43 vCPU-minutes."]}}